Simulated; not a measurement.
{"formula": "RbIO2F2", "space_group": "Pca2_1", "property": "lattice thermal conductivity", "of": {"temperature_K": 300}, "method": {"name": "the phonons' Boltzmann equation with three-phonon, four-phonon and isotope scattering, and wave-like tunnelling between branches, on forces from r²SCAN", "program": "The DFT code, phono3py 4.13 and FourPhonon 1.3, with our own scripts for the force constants", "known_error": "In our tests near 300 K, some in PBEsol, crystals that were too anharmonic for this method or had imaginary modes came out at 0.3 to 4 times the measured value."}, "notes": ["The crystal is taken as perfectly ordered, and any mixing of its elements on one kind of site, as in a solid solution, would usually lower the conductivity, and greatly if their masses differ widely.", "An element's sites are numbered in the order in which the structure lists them.", "Wavevectors q are in the reciprocal axes of the conventional cell.", "The values leave out spin–orbit coupling.", "The remaining notes are on the crystal's structure and ground state.", "The gap of a halide in r²SCAN is typically 25 to 35% too narrow, by our tests.", "With spin–orbit coupling a gap in r²SCAN is usually too narrow, so it needn't be nearer the real one than the gap without."], "caution": "Some of these results are doubtful; see the notes after them.", "structure": {"cell": {"a": 8.529, "b": 6.189, "c": 8.615}, "sites": [["Rb", "4a", 0.2096, 0.0343, 0], ["I", "4a", 0.0046, 0.4452, 0.2792], ["O", "4a", 0.034, 0.6335, 0.9747], ["O", "4a", 0.2028, 0.3569, 0.2571], ["F", "4a", 0.0692, 0.852, 0.7052], ["F", "4a", 0.0725, 0.7412, 0.3491]], "relaxed_in": "r²SCAN", "starting_structure": "a calculated one from the Materials Project"}, "values": {"conductivity_W_per_m_K": null}, "ground_state": {"method": "r²SCAN", "program": "dft", "energy_above_hull_meV_per_atom": 0, "magnetic_order": "none"}, "notes_on_the_results": {"notes": ["The conductivity isn't settled, since at 300 K the calculated widths of its phonons are on average 12.4% of their frequencies, and we trust this perturbation theory only up to 8%. Without four-phonon scattering, whose calculated rates are unsure once they are so high, the mean width would be 6.3%. The fitted force constants give no imaginary phonon.", "The solution itself came to 0.49 W/(m K), as a mean over directions. That and the figures below may be far off, and count as no values. In our tests, crystals that were too anharmonic mostly came out at 0.4 to 0.9 times their measured conductivities, but CuI at 4 times. The force constants were fitted to the forces in 70 randomly displaced supercells, with Born charges found by perturbation theory with r²SCAN.", "By direction, the solution came to 0.46 W/(m K) along a, 0.52 along b and 0.50 along c.", "The heat capacity is 1.85 MJ/(m³ K). In displacements as large as classical thermal motion's, the cubic forces are 18% of the harmonic ones. The strongest bonds set that figure, which says little of a loosely held atom. Over all the modes, most of which carry little heat, the phonons' widths are on average 12.4% of their frequencies, and would be 6.3% without four-phonon scattering. Four-phonon collisions make 34% of the scattering of those that carry the heat.", "Half of the heat is carried by phonons below 30 cm⁻¹, and nine tenths below 477, in a spectrum that reaches 857 and whose widest gap runs from 532 to 789. Half is carried by free paths of over 2.4 nm, in modes that hold 1.3% of the heat capacity. Half is carried by phonons that are faster than 1.4 km/s, and half by those that live longer than 1.4 ps. These medians follow whichever modes still carry the heat, so more scattering can raise them.", "By frequency, in steps of 50 cm⁻¹ from zero, the shares of the heat are 60, 9, 3, 3, 2, 0, 2, 0, 3 and 15%, with 4% above 500. By branch, counted from the lowest at each wavevector, the first 6 carry 17, 17, 19, 3, 2 and 1%, and the other 66 together 42%.", "These are the 8 modes with the largest shares of the heat on this mesh of 225 wavevectors, each with its number of equivalent wavevectors, its frequency, speed and lifetime, and their joint share: branch 3 at q = (0, 0, 1/5), ×2, 24 cm⁻¹, 3.0 km/s, 6.5 ps, 4.4%; branch 3 at q = (1/5, 0, 0), ×2, 22 cm⁻¹, 2.9 km/s, 6.7 ps, 4.2%; branch 3 at q = (0, 1/9, 0), ×2, 17 cm⁻¹, 2.8 km/s, 9.3 ps, 3.7%; branch 2 at q = (1/5, 1/9, 1/5), ×8, 21 cm⁻¹, 1.7 km/s, 4.1 ps, 2.5%; branch 2 at q = (1/5, 0, 1/5), ×4, 19 cm⁻¹, 1.8 km/s, 6.2 ps, 2.4%; branch 3 at q = (0, 1/9, 1/5), ×4, 29 cm⁻¹, 2.5 km/s, 2.9 ps, 2.3%; branch 1 at q = (0, 1/9, 1/5), ×4, 13 cm⁻¹, 1.4 km/s, 7.9 ps, 2.0%; branch 1 at q = (1/5, 1/9, 0), ×4, 13 cm⁻¹, 1.3 km/s, 8.0 ps, 1.7%. The modes nearest Γ also stand for the longer waves that the mesh misses, so their shares, and those of the lowest frequencies, depend on the mesh. The four-phonon rates are sampled at random, so the lifetime and share of a mode that is scattered mostly that way can be far off.", "It would be 35% higher without four-phonon scattering, the same with one isotope of each element, and the same by relaxation times. Tunnelling between modes gives 56% of it, or 0.28 W/(m K), which is left out of the shares of the heat above. Our own correction for the longest sound waves, which phono3py's mesh samples poorly, gives 6% of the conductivity. In grains of 100 nm, whose walls scatter every phonon, it is 0.48 W/(m K), or 98% as much. That includes 0.28 W/(m K) of tunnelling, which was calculated again with the walls' scattering added to the modes' widths. Of the heat in those grains, tunnelling aside, half is carried below 34 cm⁻¹ and nine tenths below 478, and the lowest three branches carry 50%. With tunnelling, the conductivity within such a grain is 0.44 W/(m K) along a, 0.51 along b and 0.48 along c. Tunnelling isn't calculated again for the mean values without four-phonon scattering and with one isotope of each element, but is held at 0.28 W/(m K).", "By the fitted force constants, the lowest optical mode at Γ is 28 cm⁻¹, with 33% of its kinetic energy on Rb, 30% on I, 23% on O (14% on O2) and 14% on F (12% on F2); and the lowest mode of the waves that double the cell, at q = (1/2, 0, 0), is 26 cm⁻¹, moving the atoms mostly along c, with 44% of its kinetic energy on I, 28% on Rb, 15% on F and 13% on O. Under 40 cm⁻¹ the fit can be off by tens of cm⁻¹, and can hide a weak instability. A mode can be low because its atoms are heavy, so these shares needn't show which atom is held most loosely.", "At 300 K its phonons are strongly damped. Heat then also shifts their frequencies, which is left out, and can change the value by a third or more.", "A separate calculation of its harmonic spectrum, by frozen waves, found no imaginary mode at its own wavevectors."]}, "run_times": {"this_property": ["Drawing of randomly displaced supercells: 3 s on 4 vCPUs (AMD EPYC).", "r²SCAN single point, 70 runs: from 6 s (72 atoms, 4 k-points) to 30 s (120 atoms, 4 k-points) on 16 vCPUs, summing to 16 min.", "r²SCAN single point, 4 runs (72 atoms, 2 k-points): 12 to 13 s each on 4 vCPUs (AMD EPYC), summing to 50 s.", "r²SCAN DFPT permittivity and Born charges with their ground state (24 atoms, 24 k-points, further k-points of its own for the field's response): 18 s on 16 vCPUs (AMD EPYC).", "phono3py and FourPhonon, phonon Boltzmann transport with three-phonon scattering and randomly sampled four-phonon processes, after a fit of force constants to given forces (24 atoms, 225 three-phonon q-points): 6.0 min on 16 vCPUs (Intel Xeon).", "Together these used 6.0 vCPU-hours."]}}